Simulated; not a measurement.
{"title": "K dissolved in Mo₃Al", "series": ["Guests in Mo₃Al, on the Al site", "Guests in Mo₃Al, on the Mo site", "K in intermetallic compounds, on a host atom's site"], "method": "Plane-wave PAW DFT in our DFT code, in a neutral periodic cell of the ideal crystal, of fixed size, at 0 K, with no zero-point energy or spin–orbit coupling. The learned potential PET-MAD-S 1.6 proposed starting structures, and gives none of the values. r²SCAN relaxed them with quicker settings: a 2×2×2 k-mesh, a smearing of 0.2 eV, coarser grids, larger cores for a host's late metals, and plane waves that fade out around 390 eV. r²SCAN's energies are single points at those structures, on a 5×5×5 mesh (interpolated from a coarser one) with that cutoff at 450 eV and a search for lower electronic and magnetic states, and are extrapolated from a smearing of 0.1 eV to none. PBEsol, RPBE and optB86b-vdW gave single points on the coarse mesh, with spin only where r²SCAN has moments and with those structures stretched to each one's own lattice, and take r²SCAN's correction for the mesh.", "definitions": "A solution energy is that of putting one guest atom in the crystal, and is positive where that costs energy. The guest comes from body-centred cubic K. A removed host atom goes to a reservoir at either of two limits. Each is where the host meets that pure element (body-centred cubic Mo; face-centred cubic Al) or, if that comes first, where the other element's vacancies cost nothing. Each method has its own limits, which are named as in r²SCAN. These are outer bounds, which ignore antisites, the host's other compounds and any that the guest would form. A relaxation volume is by how much the defect would swell a free crystal, from the cell's pressure. The strain energy is roughly what that swelling would take off the solution energy, and hasn't been taken off. A route's highest saddle includes the making of any vacancy, and so is its activation energy in equilibrium, along its easiest direction. Routes and sites that aren't listed aren't compared, and may be lower.", "known_errors": "These solution energies haven't been checked against measurements. In compounds, activation energies were on average 51% off the measured ones, and 9 of 10 were too high. That misses our mark for the values. In tests, a final mesh 1.6 times as dense moved 9 solution energies by 0.03 eV on average (0.9% of their size, and 0.06 eV at most). Cells of twice the size moved 15 solution energies by 0.05 eV on average (1.4% of their size, and 0.19 eV at most). VASP in our DFT code's place moved 9 solution energies by 0.01 eV on average (0.3% of their size, and 0.03 eV at most).", "host": {"name": "Mo₃Al", "structure": "Cr₃Si type (A15)", "space_group": "Pm-3n (223)", "r²SCAN lattice constants, Å": [4.947, 4.947, 4.947], "r²SCAN bulk modulus, GPa": 235, "supercell": "128 sites, at least 13.99 Å from their images", "formation energy, eV per atom": {"r²SCAN": -0.26, "PBEsol": -0.24, "RPBE": -0.23, "optB86b-vdW": -0.23}, "r²SCAN mean Bader charges, e": {"Mo": -0.39, "Al": 1.18}, "r²SCAN chemical potentials, in eV from the pure elements'": {"Mo-rich": {"Mo": 0.0, "Al": -1.03}, "Al-rich": {"Mo": -0.34, "Al": 0.0}}}, "sites": {"on the Mo site": {"solution energy, eV": {"against pure Mo": {"r²SCAN": 7.21, "PBEsol": 6.84, "RPBE": 7.1, "optB86b-vdW": 6.63}, "Mo-rich": {"r²SCAN": 7.21, "PBEsol": 6.84, "RPBE": 7.1, "optB86b-vdW": 6.63}, "Al-rich": {"r²SCAN": 6.87, "PBEsol": 6.52, "RPBE": 6.79, "optB86b-vdW": 6.32}}, "agreement": "r²SCAN, PBEsol, RPBE and optB86b-vdW put its value against pure Mo from 6.63 to 7.21 eV, a spread of 8% of r²SCAN's value.", "in r²SCAN": {"guest's nearest atoms' distances, Å": {"Mo": [2.54, 2.54, 3.12, 3.12, 3.12, 3.12, 3.12, 3.12, 3.12, 3.12], "Al": [2.83, 2.83, 2.83, 2.83]}, "guest's Bader charge, e": 0.39, "guest's Bader volume, Å³": 12.4, "guest's moment, μB": 0.0, "relaxation volume, Å³": 10.1, "those distances in the perfect crystal, Å": {"Mo": [2.47, 2.47, 3.03, 3.03, 3.03, 3.03, 3.03, 3.03, 3.03, 3.03], "Al": [2.77, 2.77, 2.77, 2.77]}, "guest's distance from the site, Å": 0.0, "largest move of a host atom, Å": 0.1, "strain energy of the fixed cell, eV": 0.04, "atoms around the guest (x y z from it, Å)": "Mo -2.54 0.00 0.00; Mo 2.54 0.00 0.00; Al 1.25 -2.53 0.00; Al 1.25 2.53 0.00; Al -1.25 0.00 -2.53; Al -1.25 0.00 2.53; Mo -1.29 -2.56 1.24; Mo 1.29 -1.24 2.56; Mo -1.29 -2.56 -1.24; Mo 1.29 1.24 2.56; Mo 1.29 -1.24 -2.56; Mo -1.29 2.56 1.24; Mo 1.29 1.24 -2.56; Mo -1.29 2.56 -1.24"}}, "on the Al site": {"solution energy, eV": {"against pure Al": {"r²SCAN": 8.68, "PBEsol": 8.25, "RPBE": 8.54, "optB86b-vdW": 8.02}, "Mo-rich": {"r²SCAN": 7.66, "PBEsol": 7.29, "RPBE": 7.62, "optB86b-vdW": 7.11}, "Al-rich": {"r²SCAN": 8.68, "PBEsol": 8.25, "RPBE": 8.54, "optB86b-vdW": 8.02}}, "agreement": "r²SCAN, PBEsol, RPBE and optB86b-vdW put its value against pure Al from 8.02 to 8.68 eV, a spread of 8% of r²SCAN's value.", "in r²SCAN": {"guest's nearest atoms' distances, Å": {"Mo": [2.85, 2.85, 2.85, 2.85, 2.85, 2.85, 2.85, 2.85, 2.85, 2.85, 2.85, 2.85]}, "guest's Bader charge, e": 0.37, "guest's Bader volume, Å³": 12.1, "guest's moment, μB": 0.0, "relaxation volume, Å³": 9.2, "those distances in the perfect crystal, Å": {"Mo": [2.77, 2.77, 2.77, 2.77, 2.77, 2.77, 2.77, 2.77, 2.77, 2.77, 2.77, 2.77]}, "guest's distance from the site, Å": 0.0, "largest move of a host atom, Å": 0.09, "strain energy of the fixed cell, eV": 0.03, "atoms around the guest (x y z from it, Å)": "Mo 0.00 -2.56 1.24; Mo -1.24 0.00 2.56; Mo -2.56 1.25 0.00; Mo -2.56 -1.24 0.00; Mo 2.56 -1.24 0.00; Mo 1.25 0.00 -2.56; Mo 0.00 2.56 -1.25; Mo 0.00 -2.56 -1.25; Mo -1.24 0.00 -2.57; Mo 1.25 0.00 2.57; Mo 0.00 2.57 1.24; Mo 2.57 1.25 0.00"}}}, "compared": {"Mo-rich": {"lowest of these sites": {"r²SCAN": "Mo site", "PBEsol": "Mo site", "RPBE": "Mo site", "optB86b-vdW": "Mo site"}, "each route's highest saddle over the guest on its lowest site, eV": {"by Mo vacancies": {"r²SCAN": 5.44, "PBEsol": 5.54, "RPBE": 4.97, "optB86b-vdW": 5.26}}}, "Al-rich": {"lowest of these sites": {"r²SCAN": "Mo site", "PBEsol": "Mo site", "RPBE": "Mo site", "optB86b-vdW": "Mo site"}, "each route's highest saddle over the guest on its lowest site, eV": {"by Mo vacancies": {"r²SCAN": 5.1, "PBEsol": 5.22, "RPBE": 4.67, "optB86b-vdW": 4.96}}}}, "run_times": ["r²SCAN relaxation of the perfect supercell, in our DFT code (128 atoms): 73 s on 16 vCPUs (AMD EPYC).", "r²SCAN single points at the full cutoff, on the fine mesh with a search for lower electronic states, and on the coarse mesh, in our DFT code, 3 runs (128 atoms): 38 to 54 s each on one H100.", "single points in PBEsol, RPBE, optB86b-vdW, in our DFT code, 3 runs (128 atoms): 11 to 12 s each on one H100.", "relaxations of a reference crystal or molecule in each functional, in our DFT code, 8 runs (1 to 8 atoms): 5 to 21 s each on 8 vCPUs (AMD EPYC).", "a search for single sites' forms with the learned potential PET-MAD-S 1.6, which only proposes structures, 2 runs (128 atoms): 80 to 94 s each on 4 vCPUs (AMD EPYC).", "r²SCAN relaxations of one site, in our DFT code, 2 runs (128 atoms): 134 to 139 s each on 8 vCPUs (AMD EPYC 9755)."]}